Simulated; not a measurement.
{"series": "Crystals of W with 1 ligand bound by 1 N, 1 ligand bound by 1 O, 2 ligands bound by 2 N", "what_changes": "the ligands, or the crystal's form", "about": "These values are gathered from the members' own records, and the series may have further members that aren't given here. A pair of members is compared in the methods that have both. The methods disagree on it if two put it in opposite orders, each by more than any stated margin, and it's otherwise too close to tell if one is within that margin. Signs are counted likewise. A percentage is null where the mean size is within the margin. Agreement between methods doesn't show that they're right.", "quantities": [{"quantity": "the static energy of sublimation, in kJ/mol", "methods_and_checks": ["Plane-wave PAW DFT in VASP 6.6.1, at 520 eV, without spin–orbit coupling. rev-vdW-DF2 relaxed the crystal, with its cell and in its starting symmetry unless a mode at Γ proved clearly unstable, and the free molecule. r²SCAN-D4, r²SCAN+rVV10 and, in all but the dearest crystals, PBE0-D4 are single points on those structures. The compound is taken to stay this crystal and to evaporate whole: melting, other crystal forms, the loss of a ligand and decomposition weren't calculated, so a value doesn't show that it can be sublimed. In a check against measurements, rev-vdW-DF2 met our marks for enthalpies and temperatures, but missed our mark for changes between like compounds. They're mostly halides, carbonyls, cyclopentadienyls and β-diketonates, with no amide or alkoxide. Some vibrations, single points and gases' shapes were redone after its first scores. On 69 measured crystals the enthalpy's mean error was 13% in rev-vdW-DF2, 13% in r²SCAN-D4, 19% in r²SCAN+rVV10 and 11% in PBE0-D4, with biases of +8%, +3%, +17% and +3%. Part of that is the measurements', as two of one compound differ by 13% on average, in the 39 that have several. In rev-vdW-DF2 the change between 92 like pairs was off by 14 kJ/mol (81% of its mean size), with the right sign in 40 of the 53 changes of 10 kJ/mol or more. On 29, the kelvins at which a measured pressure is reached were off by 8%, 12%, 8% and 12%, in that order of methods, and the pressures by a mean 1.0, 1.6, 1.0 and 1.7 powers of ten. For the 16 metal-organics, hypothetical packings included, log10 of the calculated pressure over the measured one averaged +1.2, +1.9, +0.1 and +2.4, and 9 M(acac)3's entropies of sublimation were 12 to 20% too high, which r²SCAN+rVV10's high enthalpies offset. Hypothetical packings were off by 24% in 25 enthalpies and 15% in 6 temperatures, in rev-vdW-DF2. The worst temperature, ZrBr4's, was off by -44%."], "members": [{"member": "W(C11H19N2)2(NtBu)O (C11H19N2 is CC(C)(C)c1cc(C(C)(C)C)[n-]n1; NtBu is CC(C)(C)[N-2]) in P-1, hypothetical, packed as its analogue in COD 4327733", "rev-vdW-DF2": 160.5, "r²SCAN-D4": 140.6, "r²SCAN+rVV10": 165.5, "PBE0-D4": 135.7}, {"member": "W(C12H21N2)2(NtBu)O (C12H21N2 is Cc1c(C(C)(C)C)n[n-]c1C(C)(C)C; NtBu is CC(C)(C)[N-2]) in P-1, hypothetical, packed as its analogue in COD 4327735", "rev-vdW-DF2": 165.2, "r²SCAN-D4": 144.9, "r²SCAN+rVV10": 170.5, "PBE0-D4": 136.9}], "agreement": {"margin": 2.0, "all methods": {"on_each_member's_sign": {"agree": 2, "disagree": 0}, "on_each_pair's_order": {"agree": 0, "disagree": 0, "too_close_to_tell": 1}}, "r²SCAN-D4 against rev-vdW-DF2": {"on_each_member's_sign": {"agree": 2, "disagree": 0}, "on_each_pair's_order": {"agree": 1, "disagree": 0}, "mean_difference": -20.1, "mean_absolute_difference_as_percent_of_the_mean_size": 12.3, "mean_absolute_difference_in_changes_between_members_as_percent_of_their_mean_size": 8.5}, "r²SCAN+rVV10 against rev-vdW-DF2": {"on_each_member's_sign": {"agree": 2, "disagree": 0}, "on_each_pair's_order": {"agree": 1, "disagree": 0}, "mean_difference": 5.15, "mean_absolute_difference_as_percent_of_the_mean_size": 3.2, "mean_absolute_difference_in_changes_between_members_as_percent_of_their_mean_size": 6.4}, "PBE0-D4 against rev-vdW-DF2": {"on_each_member's_sign": {"agree": 2, "disagree": 0}, "on_each_pair's_order": {"agree": 0, "disagree": 0, "too_close_to_tell": 1}, "mean_difference": -26.5, "mean_absolute_difference_as_percent_of_the_mean_size": 16.3, "mean_absolute_difference_in_changes_between_members_as_percent_of_their_mean_size": 74.5}}}]}